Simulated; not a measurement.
{"formula": "WMo3Te2Se6", "space_group": "P-6m2", "property": "relaxed structure and formation energy", "method": {"name": "r²SCAN+rVV10", "program": "dft", "known_error": "On layered crystals in our tests, it missed measured formation enthalpies by 0.08 eV per atom and volumes by 1.9% on average. Its competing phases and elements may have used any of our builds. Put on one zero, their energies agreed within 0.13 meV per atom in nine of ten, but about one magnetic run in fifty ended in another state."}, "notes": ["A learned potential took the relaxation's first steps, and DFT finished it. No distortion of lower symmetry was looked for, except any that an order of spins or orbitals brings, so the crystal may be unstable against one.", "The values with spin–orbit coupling rest on a further run, with no atom moved. All the others leave it out.", "The hull is built from a list of measured and predicted phases of these elements, in the same method. Most of those were relaxed by a learned potential and then loosely by DFT, which in a few left the potential's cell as it was.", "In our tests the cohesive energies of 22 transition metals missed by 0.4 eV per atom on average, and a compound carries its elements' errors in proportion.", "A label such as Mo1 counts that element's sites, in the structure's order.", "The formation energy is relative to bcc W, bcc Mo, trigonal Te and trigonal Se.", "Without spin–orbit coupling, a narrow gap in r²SCAN+rVV10 of a compound of Sb, Te, Hg or Tl can be too wide as well as too narrow.", "With spin–orbit coupling a gap in r²SCAN+rVV10 is usually too narrow, so it needn't be nearer the real one than the gap without."], "caution": "Some of these results are doubtful; see the notes after them.", "structure": {"cell": {"a": 3.362, "c": 26.747}, "sites": [["W", "1a", 0, 0, 0], ["Mo", "1b", 0, 0, 0.5], ["Mo", "2h", "1/3", "2/3", 0.2572], ["Te", "2h", "1/3", "2/3", 0.07], ["Se", "2g", 0, 0, 0.1959], ["Se", "2g", 0, 0, 0.3184], ["Se", "2h", "1/3", "2/3", 0.4387]], "relaxed_in": "r²SCAN+rVV10", "before_relaxation": {"source": "a calculated one from the Alexandria database", "space_group": "P-6m2", "cell": {"a": 3.38, "c": 28.698}, "sites": [["W", "1a", 0, 0, 0], ["Mo", "1b", 0, 0, 0.5], ["Mo", "2h", "1/3", "2/3", 0.2561], ["Te", "2h", "1/3", "2/3", 0.0659], ["Se", "2g", 0, 0, 0.1984], ["Se", "2g", 0, 0, 0.3137], ["Se", "2h", "1/3", "2/3", 0.4424]]}}, "values": {"formation_energy_eV_per_atom": -0.564, "energy_above_hull_meV_per_atom": 44, "cohesive_energy_eV_per_atom": 4.53, "band_gap_eV": 0.62, "gap_is_direct": true, "least_direct_gap_eV": 0.62, "density_g_per_cm3": 7.62, "volume_Å3_per_atom": 21.81, "magnetic_order": "none", "formation_energy_with_spin_orbit_eV_per_atom": -0.555, "band_gap_with_spin_orbit_eV": 0.4, "least_direct_gap_with_spin_orbit_eV": 0.4, "dimensions_of_bonding": 2, "is_polar": false, "nearest_neighbours_Å": {"Mo–Se": 2.54, "W–Te": 2.7}, "neighbours": {"W": "6 Te at 2.70 Å and 6 W at 3.36 Å [WTe₆ trigonal prism]", "Mo1 and Mo2": "6 Se at 2.54 Å and 6 Mo at 3.36 Å [MoSe₆ trigonal prism]", "Te": "3 W at 2.70 Å", "Se1, Se2 and Se3": "3 Mo at 2.54 Å"}, "lowest_mixture_of_other_formulas": [{"formula": "MoSe2", "space_group": "R3m", "share_of_atoms": 0.375, "formation_energy_eV_per_atom": -0.754, "structure_is_from": "the Materials Project"}, {"formula": "W2MoSe6", "space_group": "Cmcm", "share_of_atoms": 0.375, "formation_energy_eV_per_atom": -0.663, "structure_is_from": "our own calculations"}, {"formula": "MoTe2", "space_group": "P6_3/mmc", "share_of_atoms": 0.25, "formation_energy_eV_per_atom": -0.306, "structure_is_from": "the Materials Project"}], "energy_above_that_mixture_meV_per_atom": 44}, "notes_on_the_results": {"notes": ["With a gap as narrow as this crystal's, r²SCAN+rVV10 can put the wrong valley lowest, as it does in Ge.", "Through its 6 Te, W shares edges with 6 W. Through its 6 Se, each Mo shares edges with 6 Mo.", "The strongest bonds, judged by their lengths, form layers, and the shortest contact between those is Se–Se at 3.76 Å.", "Another structure of this formula, one from the Materials Project in space group P-6m2 too but with its atoms arranged differently, lies 20 meV per atom below the crystal. That structure has a formation energy of −0.583 eV per atom and 21.8 Å³ per atom, and is listed with 12 atoms in its primitive cell. On its own mesh of k-points, that structure's gap is 0.8 eV in r²SCAN+rVV10 (a full calculation, which looks between those k-points, may find it up to 1 eV narrower, or closed).", "No moments survive from a start with parallel spins.", "The band gap is direct, at K."]}, "run_times": {"relaxation_and_ground_state": ["The learned potential PET-MAD, first guess at the structure, which DFT may not use (12 atoms): 20 s on 4 vCPUs (AMD EPYC).", "r²SCAN+rVV10 single point, 3 runs (12 atoms): from 11 s (64 k-points) to 30 s (288 k-points) on 4 vCPUs (AMD EPYC), summing to 66 s.", "r²SCAN+rVV10 relaxation, 3 runs (12 atoms): from 11 s (162 k-points, 2 steps) to 12 s (242 k-points, 2 steps) on 16 vCPUs (AMD EPYC), summing to 35 s.", "r²SCAN+rVV10 single point with band energies (12 atoms, 162 k-points, bands at 66 k-points): 15 s on 16 vCPUs (AMD EPYC).", "r²SCAN+rVV10 single point with band energies, 2 runs (12 atoms, 162 k-points): 20 s (bands at 10 k-points) and 27 s (bands at 15 k-points) on 4 vCPUs (AMD EPYC).", "r²SCAN+rVV10+SOC single point with band energies, 2 runs (12 atoms, 64 k-points): 15 s (bands at 9 k-points) and 18 s (with a search for the band edges over many further k-points) on 16 vCPUs (AMD EPYC).", "Together these used 31 vCPU-minutes."]}}